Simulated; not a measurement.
{"formula": "Y2Ag3ScTe6", "space_group": "C2/m", "property": "band gap under pressure", "method": {"name": "r²SCAN+rVV10, from cells of slightly less and more volume with the shape and atoms relaxed, at 0 K", "program": "dft", "known_error": "In our tests of r²SCAN on nine mostly stiff crystals without moments, the gap's dE/d ln V was on average 1.0 eV from the measured one and its dE/dP 7 meV per GPa, though a soft crystal's error per GPa can be many times that."}, "notes": ["The slopes leave out spin–orbit coupling, which can change them.", "The remaining notes are on the crystal's structure and ground state.", "r²SCAN+rVV10 puts Cu's and Ag's filled d levels too high, so such a compound's gap is typically 0.6 to 1.1 eV too narrow, and can close.", "With spin–orbit coupling a gap in r²SCAN+rVV10 is usually too narrow, so it needn't be nearer the real one than the gap without."], "caution": "Some of these results are doubtful; see the notes after them.", "values": {"gap_slope_with_pressure_meV_per_GPa": -24.8, "gap_slope_with_log_volume_eV": 1.25, "least_direct_gap_slope_with_log_volume_eV": 0.78, "hydrostatic_bulk_modulus_GPa": 50.2}, "structure": {"cell": {"a": 18.908, "b": 4.291, "c": 8.459, "beta": 102.52}, "sites": [["Ag", "2a", 0, 0, 0], ["Ag", "4i", 0.3103, 0, 0.6953], ["Y", "4i", 0.3303, 0, 0.1885], ["Sc", "2c", 0, 0, 0.5], ["Te", "4i", 0.159, 0, 0.5479], ["Te", "4i", 0.1625, 0, 0.0707], ["Te", "4i", 0.4966, 0, 0.2573]], "relaxed_in": "r²SCAN+rVV10", "starting_structure": "a calculated one from the Alexandria database"}, "ground_state": {"method": "r²SCAN+rVV10", "program": "dft", "energy_above_hull_meV_per_atom": 64, "band_gap_eV": 0.77, "band_gap_with_spin_orbit_eV": 0.56, "magnetic_order": "none"}, "notes_on_the_results": {"notes": ["With 2% less and more volume (steps of 0.02 in ln V), and the shape and atoms relaxed, the pressure changes by +1.07 and −0.94 GPa, which is a bulk modulus of 50.2 GPa. Each 1% of volume changes a by 0.69%, b by 0.20% and c by 0.16%, and the angles too.", "The r²SCAN+rVV10 gap changes by −23 meV when squeezed and by +27 meV when stretched, so dE/d ln V is 1.25 eV and dE/dP is −24.8 meV per GPa.", "The least direct gap changes by −17 meV when squeezed and by +14 meV when stretched, so its dE/d ln V is 0.78 eV and its dE/dP is −15.5 meV per GPa.", "A slope of under 1 eV in the volume is within the method's error, so even its sign is unsure."]}, "run_times": {"this_property": ["r²SCAN+rVV10 relaxation in a fixed cell, 9 runs (12 atoms, 135 k-points): from 16 s (3 steps) to 37 s (4 steps) on 16 vCPUs, summing to 3.6 min.", "r²SCAN+rVV10 single point with band energies, 3 runs (12 atoms, 80 k-points, bands at 35 k-points): 11 to 13 s each on 16 vCPUs (AMD EPYC), summing to 35 s.", "Together these used 67 vCPU-minutes."]}}